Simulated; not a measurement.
{"formula": "Li4Ca2ThAs4", "space_group": "Immm", "property": "refractive index and optical absorption", "method": {"name": "r²SCAN by independent particles, moved to HSE06's gap, without excitons, local fields, phonons or spin–orbit coupling", "program": "dft", "known_error": "In our tests on 54 crystals with direct gaps over 1.2 eV, it missed the refractive index measured below the gap by 3% on average, while Abbe numbers were about a quarter too high, and absorption near the edge was often only half the measured."}, "caution": "Some of these results are doubtful; see the notes after them.", "structure": {"cell": {"a": 4.161, "b": 7.738, "c": 13.983}, "sites": [["Li", "8l", 0, 0.1898, 0.1798], ["Ca", "4i", 0, 0, 0.3831], ["Th", "2b", 0, 0.5, 0.5], ["As", "4g", 0, 0.2717, 0], ["As", "4j", 0.5, 0, 0.2215]], "relaxed_in": "r²SCAN", "starting_structure": "a calculated one, made by putting other elements into a structure from the Materials Project or the Crystallography Open Database and relaxing it with the learned potential PET-OMat"}, "values": {"refractive_index_at_long_wavelengths": 3.25, "electronic_permittivity": 10.5, "refractive_index_at_589_nm": 3.71, "refractive_index_at_589_nm_by_polarisation": {"along a": 3.81, "along b": 3.44, "along c": 3.85}, "birefringence_at_long_wavelengths": 0.294, "birefringence_at_589_nm": 0.406, "abbe_number": null, "onset_of_direct_absorption_at_1_per_μm_eV": 0.99, "onset_above_band_gap_eV": 0.4, "onset_of_direct_absorption_at_10_per_μm_eV": 2.1, "direct_absorption_at_589_nm_per_μm": 10, "efficiency_of_an_ideal_solar_cell_0.5_μm_thick_by_direct_absorption_percent": 14.1}, "ground_state": {"method": "r²SCAN", "program": "dft", "energy_above_hull_meV_per_atom": 22, "magnetic_order": "none"}, "notes_on_the_results": {"notes": ["Every transition is moved up by 0.10 eV, which makes the least direct gap 0.97 eV, as in HSE06. The band gap in HSE06 is 0.59 eV, and without phonons nothing is absorbed between the two.", "The transition across r²SCAN's least direct gap, at Γ, is weak: its Kane energy 2|p|²/m is 0.97 eV, as a mean over polarisations (0.89 along a, 2.0 along b and 0.00 along c). That is summed over the 2 transitions within about 0.03 eV of the lowest. The first transition at that point whose mean Kane energy is 1 eV or more lies 0.38 eV higher.", "Some polarisation reaches 1 per μm at 0.97 eV, and at 1.57 eV all of them do, a spread of 0.60 eV. By axis, it is first reached at 1.21 eV along a, 0.97 eV along b and 1.57 eV along c.", "Up to 8 eV, the mean ε₂, smoothed by 0.1 eV, has peaks of 2.3 at 1.2 eV and 15 at 3.3 eV.", "Light of 589 nm lies above the direct gap, so the index there is the real part of a complex one, which we haven't tested and which can change fast with the wavelength. The mean index rises by 0.5164 from 656 to 486 nm, for an Abbe number of 5.2, which doesn't count, since the crystal absorbs at or near those wavelengths.", "Sunlight (AM1.5G) offers 62.8 mA/cm² above the band gap of 0.59 eV, of which a film 500 nm thick on a mirror, with no reflection at its front, absorbs 48.5 by direct transitions. With only the radiative loss of a perfect absorber with that gap, a film's efficiency would be 14.1%.", "Spin–orbit coupling, which is left out, narrows the least direct gap by 0.06 eV, and may move the onsets by as much.", "The onsets share the error of HSE06's gap. In our tests on 27 semiconductors to which it gave under 1 eV, HSE06 missed the measured gap by 0.2 eV on average.", "The remaining notes are on the crystal's structure and ground state.", "At its size, the gap in r²SCAN is typically 20 to 40% too narrow, by our tests, and can be under half the real one."]}, "run_times": {"this_property": ["HSE06 single point with band energies (11 atoms, 80 k-points, bands at 2 k-points): 38 s on 16 vCPUs (Intel Xeon).", "r²SCAN single point with independent-particle optics (11 atoms, 135 k-points, 118 bands, k·p interpolation between the k-points): 1.8 min on 4 vCPUs (Intel Xeon).", "r²SCAN single point with independent-particle optics (11 atoms, 135 k-points, 1 k-point for the optics, 38 empty bands): 37 s on 4 vCPUs (Intel Xeon).", "Together these used 20 vCPU-minutes."]}}